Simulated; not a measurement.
{"formula": "Ca2SnO4", "space_group": "Pbam", "property": "point defect", "of": {"defect": "Sb on Sn's site"}, "method": {"name": "DD-RSH-CAM supercell at one k-point, with the atoms relaxed from where r²SCAN left them after a search in PBEsol, and corrected for its size, with r²SCAN's changes of energy in a larger supercell of 224 atoms", "program": "VASP 6.6.1, with our DFT code for the band gap and the permittivities, and pydefect 0.10.1 for the correction", "known_error": "Seventeen donors' levels were 0.19 eV from measured ones on average, but the six deeper than 0.1 eV were 0.4 off and the worst 1.7; those tests had no larger supercell and no relaxation in the hybrid."}, "notes": ["Charges from +1 to −1 were calculated, in a supercell of 84 atoms whose images lie 11.3 Å apart. There, at one mean-value k-point, away from Γ, VASP relaxed ten defect structures with PBEsol, and then, with r²SCAN, the best at each charge that the defect held. A relaxation stops, often at its first step in the second functional, once it is predicted to gain under 4 meV more in the first or 8 meV in the second, and that gain is counted. One that runs out of steps may have up to 50 meV left. The size correction (after Kumagai and Oba) uses a static permittivity of 10.6 to 12.8 by axis.", "Only the nearest neighbours are listed, so longer bonds may be left out.", "In our tests on nine oxides of Zn, Cd or main-group metals, DD-RSH-CAM's gap was always wider than the measured one, by 0.7 eV on average. So this gap may be too wide, and levels may lie nearer one edge or both than is given.", "The remaining notes are on the crystal's structure and ground state.", "The gap in r²SCAN is typically 20 to 30% too narrow, by our tests."], "caution": "Some of these results are doubtful; see the notes after them.", "values": {"host_band_gap_eV": 5.96, "stable_charges": null, "transition_levels": [{"charges": "+1/-1", "above_valence_band_eV": null, "below_conduction_band_eV": null}]}, "structure": {"cell": {"a": 5.743, "b": 9.717, "c": 3.266}, "sites": [["Ca", "4g", 0.0702, 0.3184, 0], ["Sn", "2b", 0, 0, 0.5], ["O", "4g", 0.2274, 0.0483, 0], ["O", "4h", 0.1357, 0.8073, 0.5]], "relaxed_in": "r²SCAN", "starting_structure": "a measured one from the Crystallography Open Database"}, "ground_state": {"method": "r²SCAN", "program": "our DFT code", "energy_above_hull_meV_per_atom": 0, "magnetic_order": "none"}, "notes_on_the_results": {"notes": ["VASP then relaxed the perfect cell and four of the defect's structures in DD-RSH-CAM, on the same lattice. The perfect cell's atoms moved by up to 0.02 Å, which gained 0.23 eV, and the defect's structures were given the same moves beforehand. The valence-band top is the perfect cell's highest level, moved by r²SCAN's step from its k-point to the true top. The gap of 5.96 eV is DD-RSH-CAM's by our DFT code on r²SCAN's structure, plus the 0.10 eV by which relaxing widened it at the cell's k-point. These values leave out spin–orbit coupling, which hardly changes the ground state's gap. DD-RSH-CAM's share of exact exchange falls from 100% at short range to 27% at long range, which is the inverse of the crystal's electronic permittivity, and is half way between at 0.3 Å.", "With r²SCAN, VASP also relaxed the states that are stable or nearly so in a larger supercell, of 224 atoms whose images lie 15.0 Å apart, and corrected them likewise. That changed their energies by −0.01 eV at +1, 0.00 eV at 0 and 0.00 eV at −1. DD-RSH-CAM wasn't run in that cell, and its energies at those charges are given the same changes.", "As the Fermi level rises through the gap, the defect's charge seems to go from +1 to −1. (+1/−1) isn't settled: at a charge of 0, the study in r²SCAN, with self-interaction taken out, traps its electron, and the hybrid binds it less than that study does, and by under 0.6 eV if at all, starting from a structure from that study. Whatever that state's energy, the charges +1 and −1 cross 5.54 eV above the valence-band top and 0.41 eV below the conduction-band bottom, so the donor level is at least that deep. The charge of −1 may not be stable at all, since the state at a charge of 0 may lie lower.", "Counting from the valence-band top, the study from r²SCAN's energies, in HSE06's gap of 4.5 eV, has (+1/0) at 3.86 eV. That puts (+1/0) 0.63 eV below HSE06's conduction-band bottom. That study's energy at a charge of 0 isn't plain r²SCAN's, whose self-interaction tends to spread a carrier. The trapped electron's energy is taken from its orbital, as calculated in the same structure without that carrier. Not all of that study's levels are settled.", "At a charge of +1, it has 6 O at 1.94 to 2.01 Å, where Sn had 6 O at 2.01 to 2.13 Å. At a charge of −1, it has 6 O at 2.17 to 2.33 Å, where Sn had 6 O at 2.01 to 2.13 Å.", "The defect's own relaxation in DD-RSH-CAM gained 0.04 eV at +1 and 0.01 eV at −1. With self-interaction taken out, the study in r²SCAN traps an electron 0.63 eV from the conduction-band bottom, at a charge of 0. Methods can differ by half an eV or more on such a carrier, even on one structure.", "These further numbers aren't settled. A state at a charge of 0 isn't counted, since a carrier is bound less than in r²SCAN with its self-interaction taken out. If it is counted, then by DD-RSH-CAM's own states, at +1, 0 and −1, the metastable (+1/0) lies 0.07 eV below the conduction-band bottom.", "No starting structure put a second electron into the first one's distortion, so a state with two may lie lower than any here, which would deepen its level or add one."]}, "run_times": {"this_property": ["Our DFT code, r²SCAN DFPT permittivity and Born charges with their ground state (14 atoms, 60 k-points, further k-points of its own for the field's response): 21 s on 16 vCPUs (Intel Xeon).", "Our DFT code, RPA@r²SCAN dielectric matrix at one q-point with its ground state (14 atoms, 4 k-points, 760 empty bands, 150 eV screening cutoff): 17 s on 16 vCPUs (AMD EPYC).", "Our DFT code, DD-RSH-CAM single point (14 atoms, 30 k-points): 34 s on 16 vCPUs (AMD EPYC).", "Our DFT code, DD-RSH-CAM's screened stand-in single point with band energies (14 atoms, 30 k-points, bands at 7 k-points): 59 s on 16 vCPUs (AMD EPYC).", "Our DFT code, r²SCAN single point (14 atoms, 60 k-points): 6 s on 4 vCPUs (Intel Xeon 6975P-C).", "Our DFT code, HSE06 single point with band energies (14 atoms, 30 k-points, bands at 7 k-points): 50 s on 16 vCPUs (AMD EPYC).", "Our DFT code, r²SCAN single point with band energies (14 atoms, 135 k-points, bands at 4 k-points): 12 s on 4 vCPUs (AMD EPYC).", "Our DFT code, r²SCAN DFPT Γ-point phonons, permittivity and Born charges with their ground state (14 atoms, 60 k-points, further k-points of its own for the field's response): 73 s on 4 vCPUs (Intel Xeon).", "pydefect, finite-size charge corrections, 20 runs: 2 to 4 s each on 4 vCPUs (Intel Xeon), summing to 43 s.", "Its runs, timed or not, include those on the perfect crystal, and the semilocal search for the defect's structures."]}}